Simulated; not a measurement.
{"formula": "SrAs2O6", "space_group": "P-31m", "property": "point defect", "of": {"defect": "C on O's site"}, "method": {"name": "HSE06 supercell at one k-point, with the atoms held where r²SCAN left them after a search in PBEsol, and corrected for its size", "program": "VASP 6.6.1, with our DFT code for the band gap and the permittivities, and pydefect 0.10.1 for the correction"}, "notes": ["Charges from +4 to −2 were calculated, in a supercell of 72 atoms whose images lie 9.7 Å apart. There, at one mean-value k-point, away from Γ, VASP relaxed 24 defect structures with PBEsol, and then, with r²SCAN, the best at each charge that the defect held. A relaxation stops, often at its first step in the second functional, once it is predicted to gain under 4 meV more in the first or 8 meV in the second, and that gain is counted. One that runs out of steps may have up to 50 meV left. The size correction (after Kumagai and Oba) uses a static permittivity of 6.9 to 11.0 by axis.", "The remaining notes are on the crystal's structure and ground state.", "The gap in r²SCAN is typically 20 to 30% too narrow, by our tests."], "caution": "Some of these results are doubtful; see the notes after them.", "values": {"host_band_gap_eV": 5.59, "stable_charges": null, "transition_levels": [{"charges": "+4/+3", "above_valence_band_eV": 1.36, "below_conduction_band_eV": 4.23}, {"charges": "+3/+2", "above_valence_band_eV": 1.61, "below_conduction_band_eV": 3.98}, {"charges": "+2/+1", "above_valence_band_eV": 2.79, "below_conduction_band_eV": 2.81}, {"charges": "+1/0", "above_valence_band_eV": 3.11, "below_conduction_band_eV": 2.49}, {"charges": "0/-2", "above_valence_band_eV": null, "below_conduction_band_eV": null}]}, "structure": {"cell": {"a": 4.871, "c": 5.461}, "sites": [["Sr", "1a", 0, 0, 0], ["As", "2d", "1/3", "2/3", 0.5], ["O", "6k", 0.3829, 0, 0.31]], "relaxed_in": "r²SCAN", "starting_structure": "a calculated one from the Materials Project"}, "ground_state": {"method": "r²SCAN", "program": "our DFT code", "energy_above_hull_meV_per_atom": 0, "magnetic_order": "none"}, "notes_on_the_results": {"notes": ["VASP then ran HSE06 on seven of the defect's structures and on the perfect cell, with the atoms held. Those are the states that were stable in r²SCAN or might become so, and the hybrid hasn't tested any other charge. The valence-band top is the perfect cell's highest level, moved by r²SCAN's step from its k-point to the true top, and the gap of 5.6 eV is HSE06's by our DFT code.", "The study in r²SCAN has these doubts. At a charge of −2, but for the move of the conduction-band bottom to HSE06's, electrons are bound hardly more deeply than in the perfect crystal, if at all, and may lie on the host. So that charge isn't counted. Whether a charge more negative than 0 is stable isn't known, since that turns on an energy that this method can't give. The hybrid ran only on its structures, so a level beside a charge of −2 isn't settled here either.", "As the Fermi level rises through the gap, the defect's charge seems to go from +4 to +3, then +2, then +1, then 0, then −2. (+4/+3) lies 1.36 eV above the valence-band top and 4.23 eV below the conduction-band bottom. (+3/+2) lies 1.61 eV above the valence-band top and 3.98 eV below the conduction-band bottom. (+2/+1) lies 2.79 eV above the valence-band top and 2.81 eV below the conduction-band bottom. (+1/0) lies 3.11 eV above the valence-band top and 2.49 eV below the conduction-band bottom. (0/−2) isn't settled, and came out 5.15 eV above the valence-band top and 0.45 eV below the conduction-band bottom. It takes more than one electron at once (negative U), and there the charge −1 lies 0.14 eV higher.", "Counting from the valence-band top, the study from r²SCAN's energies, in the same gap, has (+4/+3) at 1.24 eV; (+3/+2) at 1.56 eV; (+2/+1) at 2.59 eV; (+1/0) at 2.94 eV; (0/−2) at 5.12 eV. Not all of that study's levels are settled.", "At a charge of −2, it has 2 As at 1.84 Å and 1 Sr at 2.50 Å, where O had 2 As at 1.84 Å and 1 Sr at 2.52 Å. At a charge of 0, it has 1 O at 1.21 Å, where O had 2 As at 1.84 Å and 1 Sr at 2.52 Å (of which 1 Sr is now 4.92 Å away and 2 As are now 2.05 Å away), and lies 2.5 Å off the site, and one O atom has moved 1.3 Å away from the defect's site. At a charge of +1, with one unpaired electron and 63% of the atoms' spin on one C and one O, it has 1 O at 1.24 Å and 2 As at 1.94 Å, where O had 2 As at 1.84 Å and 1 Sr at 2.52 Å (of which 1 Sr is now 4.70 Å away), and lies 2.2 Å off the site, and one O atom has moved 1.1 Å away from the defect's site. At a charge of +2, it has 1 O at 1.19 Å and 2 As at 1.94 Å, where O had 2 As at 1.84 Å and 1 Sr at 2.52 Å (of which 1 Sr is now 4.45 Å away), and lies 2.0 Å off the site, and one O atom has moved 0.9 Å away from the defect's site. At a charge of +3, with one unpaired electron and 77% of the atoms' spin on one As and two O, it has 2 O at 1.26 Å and 1 As at 1.96 Å, where O had 2 As at 1.84 Å and 1 Sr at 2.52 Å (of which 1 Sr is now 4.02 Å away and 1 As is now 2.78 Å away), and lies 1.7 Å off the site, and one O atom has moved 1.2 Å towards the defect's site.", "At a charge of +3, HSE06 leaves a force of 1.1 eV/Å, net of any in the perfect cell, on an atom, so that state might gain up to some tenths of an eV by relaxing.", "No charge more positive than +4 was calculated, though it may reach one, so a level may be missing. At a charge of 0, +1 and +2 it has moved so far that it is really an interstitial beside a vacancy. Only the nearest neighbours are listed, so longer bonds may be left out.", "HSE06 often makes so wide a gap too narrow, by a few tenths of an eV or, in the widest, by over 2 eV, so levels may lie further from one edge or both than is given, and one just inside the true gap may be missed.", "Another form of this crystal is 1 meV per atom lower, so this one may be unstable to a distortion that this supercell can't hold."], "on_the_method": {"known_error": "Only two deep acceptors' levels were checked, which were 0.06 and 0.13 eV deeper than measured."}}, "run_times": {"this_property": ["Our DFT code, r²SCAN single point (9 atoms, 96 k-points): 3 s on 4 vCPUs (AMD EPYC 9R45).", "Our DFT code, HSE06 single point with band energies (9 atoms, 4×4×4 k-mesh, bands at 5 k-points): 32 s on 16 vCPUs (Intel Xeon).", "Our DFT code, r²SCAN single point with band energies (9 atoms, 6×6×6 k-mesh, bands at 4 k-points): 6 s on 4 vCPUs (Intel Xeon).", "Our DFT code, r²SCAN DFPT Γ-point phonons, permittivity and Born charges with their ground state (9 atoms, 96 k-points, further k-points of its own for the field's response): 12 s on 16 vCPUs (AMD EPYC).", "pydefect, finite-size charge corrections, 32 runs: 2 to 4 s each on 4 vCPUs, summing to 74 s.", "Its runs, timed or not, include those on the perfect crystal, and the semilocal search for the defect's structures."]}}